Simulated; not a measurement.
{"formula": "SrMg9Ag2", "space_group": "I4_1/amd", "property": "Bader charges", "method": {"name": "r²SCAN, with Bader's analysis of the density", "program": "our DFT code", "known_error": "In our tests on over 100 crystals, our DFT code's and VASP's mean charges of an element differed by 0.01 e in the median, and by about 0.3 e at most, in perchlorates, where our DFT code's match a calculation with all the electrons."}, "notes": ["Sites are numbered by element in the order of the structure's list, and are given only where an element's atoms differ by 0.05 e or more.", "A Bader charge is not an oxidation state: in a salt it's usually smaller, and in an alloy it also counts how the atoms share the space.", "Our own script averages the atoms' charges, and gives any maximum of the density on a bond between two like atoms of a non-metal or metalloid to those atoms.", "Electrons between the atoms, as in an electride, count as an atom's unless the density has a maximum there."], "structure": {"origin_choice": 2, "cell": {"a": 12.055, "c": 7.737}, "sites": [["Sr", "4a", 0, 0.75, 0.125], ["Mg", "4b", 0, 0.25, 0.375], ["Mg", "32i", 0.1234, 0.0492, 0.1903], ["Ag", "8d", 0, 0, 0.5]], "relaxed_in": "r²SCAN", "starting_structure": "a calculated one from the Alexandria database"}, "values": {"mean_charges_e": {"Sr": 1.31, "Mg": 0.77, "Ag": -4.13}, "charges_of_unlike_sites_e": {"Mg1": 1.2, "Mg2": 0.72}, "mean_basin_volumes_Å3": {"Sr": 23.8, "Mg": 15.6, "Ag": 58.6}}, "ground_state": {"method": "r²SCAN", "program": "our DFT code", "energy_above_hull_meV_per_atom": 0, "magnetic_order": "none"}, "run_times": {"this_property": ["Our DFT code, r²SCAN single point with Bader charges (24 atoms, 160 k-points): 28 s on 16 vCPUs (Intel Xeon)."]}}